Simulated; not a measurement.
{"formula": "Na2RuF6", "space_group": "P4_2/mnm", "property": "band gap", "method": {"name": "HSE06, without phonons or spin–orbit coupling", "program": "dft", "known_error": "In our one test on a magnet of a 4d or 5d metal HSE06's gap was about 2 eV wider than the measured one, and in 44 magnetic insulators of 3d metals it missed by 0.7 eV on average."}, "notes": ["Whether the gap is direct is judged in the zone of the magnetic cell, which is twice as large as the crystal's primitive cell and folds its bands.", "Excitations within a partly filled d shell can absorb light far below this gap.", "The remaining notes are on the crystal's structure and ground state.", "r²SCAN can choose the wrong magnetic order, or give one to a crystal that really has none."], "caution": "The crystal's structure or ground state is in some doubt; see the notes after the results.", "values": {"band_gap_eV": 2.66, "gap_type": "indirect, but nearly direct", "least_direct_gap_eV": 2.67}, "structure": {"cell": {"a": 4.972, "c": 10.046}, "sites": [["Na", "4e", 0, 0, 0.3332], ["Ru", "2a", 0, 0, 0], ["F", "4f", 0.2691, 0.2691, 0], ["F", "8j", 0.3151, 0.3151, 0.3557]], "relaxed_in": "r²SCAN", "starting_structure": "a calculated one from the Alexandria database"}, "ground_state": {"method": "r²SCAN", "program": "dft", "energy_above_hull_meV_per_atom": 0, "band_gap_eV": 0.77, "magnetic_order": "antiferromagnetic", "kind_of_order_is_decided_in_this_method": false}, "notes_on_the_results": {"notes": ["The remaining notes are on the crystal's structure and ground state.", "The magnetic order is undecided, since the lowest states are too close to rank with confidence.", "The ground state leaves out spin–orbit coupling, which is strong on Ru, and can change or remove the moments, and with them the order and any gap."]}, "run_times": {"this_property": ["HSE06 single point with band energies (36 atoms, 18 k-points, bands at 6 k-points, spin-polarised): 75 s on 32 vCPUs (Intel Xeon)."]}}